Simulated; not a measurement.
{"formula": "C12H12NaO12Tb", "space_group": "C222_1", "property": "band gap", "method": {"name": "HSE06, without phonons or spin–orbit coupling", "program": "our DFT code", "known_error": "In our tests on six semiconductors with 4f electrons in the core, HSE06's gap was narrower than the measured one, mostly an edge of absorption, by 0.35 eV on average and by up to 0.6."}, "notes": ["Real 4f levels can lie within the gap, and absorb light below it.", "Coordinates of k are in the reciprocal axes of the conventional cell.", "The remaining notes are on the crystal's structure and ground state.", "Tb is calculated as trivalent, with its 4f electrons held in the core, so their moment and levels are left out. Its PAW file is pslibrary's, regenerated with an added f projector that was set by agreement with VASP."], "structure": {"cell": {"a": 6.792, "b": 30.317, "c": 7.408}, "sites": [["Na", "4b", 0, 0.1413, 0.25], ["Tb", "4b", 0, 0.6953, 0.25], ["H", "8c", 0.1111, 0.3494, 0.3819], ["H", "8c", 0.1083, 0.0987, 0.9118], ["H", "8c", 0.1197, 0.1038, 0.596], ["H", "8c", 0.2228, 0.2909, 0.2284], ["H", "8c", 0.185, 0.0309, 0.7621], ["H", "8c", 0.185, 0.0512, 0.2419], ["C", "4b", 0, 0.415, 0.25], ["C", "4b", 0, 0.4642, 0.25], ["C", "4b", 0, 0.5558, 0.25], ["C", "4b", 0, 0.6046, 0.25], ["C", "8c", 0.0916, 0.2863, 0.3119], ["C", "8c", 0.1076, 0.2429, 0.4128], ["C", "8c", 0.1782, 0.4671, 0.7451], ["C", "8c", 0.1778, 0.4873, 0.2566], ["O", "8c", 0.0095, 0.1007, 0.5141], ["O", "8c", 0.042, 0.2418, 0.5704], ["O", "8c", 0.0779, 0.3205, 0.4422], ["O", "8c", 0.1595, 0.3947, 0.2831], ["O", "8c", 0.1616, 0.3743, 0.7533], ["O", "8c", 0.1821, 0.2103, 0.332]], "relaxed_in": "r²SCAN+rVV10", "starting_structure": "a measured one from the Crystallography Open Database"}, "values": {"band_gap_eV": 3.77, "gap_type": "direct", "valence_top_at": "zone-boundary point k = (0, 1, 0)", "conduction_bottom_at": "zone-boundary point k = (0, 1, 0)", "least_direct_gap_eV": 3.77}, "ground_state": {"method": "r²SCAN+rVV10", "program": "our DFT code", "energy_above_hull_meV_per_atom": 134, "band_gap_eV": 3.05, "magnetic_order_without_4f_moments": "none"}, "notes_on_the_results": {"notes": ["The remaining notes are on the crystal's structure and ground state.", "Tb's filled 4f level can really lie above the anions' bands, and narrow the gap greatly. Tb₂O₃'s measured optical gap is 3.8 eV (quoted by Gillen et al., arXiv:1208.0503), while in our test HSE06 gave 5.1 with Tb's 4f shell frozen."]}, "run_times": {"this_property": ["Our DFT code, HSE06 single point with band energies (76 atoms, 9 k-points, bands at 5 k-points): 9.4 min on 16 vCPUs (AMD EPYC)."]}}